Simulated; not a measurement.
{"property": "core-level binding energies and their shifts (XPS)", "surface": "bare W(110)", "species": "MeSO3H (methanesulfonic acid), after a reaction on the surface. It is split into CH3O2S (bonded to the surface's W) and OH (bonded to the surface's W). Within the adsorbate 1 S–O bond opened.", "structure_from": "r²SCAN+rVV10 in our DFT code relaxed it, after a search with a learned potential. That search was for the whole adsorbate and met this product on the way, so other products may lie lower, and the barrier to it wasn't calculated. In that functional it lies at -4.48 eV from the clean slab and the free adsorbate.", "series": ["Core levels of the products of the adsorption of MeSO3H on the close-packed faces of bare metals, changing the metal", "Core levels of the products of the adsorption of MeSO3H on the metals, nitrides and oxides that meet in selective deposition, changing the surface"], "slab": "The slab was cut from the bulk crystal, with 4 atomic layers. The lowest 2 are held at the bulk's places. Here its cell has 64 W, C, S, 3 O and 4 H in all, on 1.13 nm², which makes 0.88 of the added species per nm².", "definition": "A binding energy is the energy that takes one electron out of that atom's core shell, with the other electrons relaxed and the nuclei held, as in the main line of an X-ray photoelectron spectrum (XPS). It counts from the Fermi level. For a shift from a gas, the clean face's work function is added. A shift is this line less the other, so that a positive one is a higher binding energy. Its initial-state part is the change in the depth of the shell's Kohn–Sham level without a hole, and its final-state part is the rest, which is negative where the hole is better screened. Satellites, multiplets and vibrations are left out.", "method": "Plane-wave PAW DFT in VASP 6.6.1, in r²SCAN, RPBE and PBEsol, all on that one structure, with a cutoff of 450 eV, real-space projectors, Gaussian smearing of 0.15 eV, a Γ-centred 3×3 mesh, and the Coulomb kernel cut off across the vacuum. The PAW files are W_sv_GW, C, S_GW, O and H. Each energy is the difference of two self-consistent total energies, with and without the hole (ΔSCF). The hole is spherical and has no spin, and the rest of the core is frozen. The runs have no spin. The electron goes to the Fermi level. Our own classical correction, for a charge and its mirror image with the calculated dipole, takes out the repulsion of the hole's periodic images. Charges are Bader's, from critic2, and count the hole's own. They're only a rough guide to a shift, since a hole makes its atom's basin swell, and the border between two atoms of one element moves easily. So a species' gain of Bader electrons overstates what the hole draws from the slab, most of all where its atom is bonded to the surface. A bond here is a distance within about 0.4 Å of the sum of two covalent radii.", "scale": "The calculation gives only differences, so each functional is made to match one measured line of each element, which no shift depends on: S 2p3/2 at 170.2 eV in H2S gas (as given by Jolly, 1980); O 1s at 539.9 eV in H2O gas (as given by Ozaki et al., 2016); C 1s at 290.84 eV in CH4 gas (as given by Wang and Chong, 2025); W 4f7/2 at 31.4 eV from the Fermi level in tungsten (as given by the X-Ray Data Booklet).", "known_errors": "Our lab check was on faces of metals, clean and with atoms or small molecules. r²SCAN missed 19 measured shifts of the substrate's own top atoms by 0.07 eV on average, or 20% of their mean size (RPBE by 0.06 eV and PBEsol by 0.06 eV), and by 0.1 at most, and had the right sign in 15 of the 15 of 0.2 eV or more. It missed 34 binding energies by 0.20 eV on average, or 0.05% (RPBE by 0.26 eV and PBEsol by 0.27 eV), and by 0.7 at most. In a change of those from one species or surface to another it missed by 0.29 eV, or 23% of the changes' mean size. That met our own marks. It had no case like this one, with such a species on this sort of substrate, so these values' errors may be larger. On the molecules by which we chose the PAW files, r²SCAN's shifts differed on average from those of all-electron PySCF, whose whole core relaxes, by 0.29 eV for S (6%; 6 molecules; 0.05 eV in the final-state part alone), 0.03 eV for O (2%; 8 molecules; 0.05 eV in the final-state part alone), 0.05 eV for C (1%; 10 molecules; 0.03 eV in the final-state part alone) and 0.07 eV for W (1%; 4 molecules; 0.03 eV in the final-state part alone). In tests on Al, Cu or Ru, a line moved by 0.02 eV on average and 0.07 at most with the holes twice as far apart, at the same coverage (6 holes, in PBEsol); by 0.01 eV on average and 0.02 at most with a finer k-mesh (6 holes, in PBEsol); by 0.04 eV on average and 0.14 at most with a cutoff of 600 eV and exact projectors (6 holes, in r²SCAN). At the top of a tall species the holes' distance moved one by 0.11 eV. No thicker slab of a metal was tested. No shift of a surface species from a free molecule was checked against measurements, and such a one also has the error of the face's vacuum level. The lines are for this coverage, and include the field of the species in the other cells. In three PBEsol tests outside metals, a quarter of the coverage moved a line by 0.14 to 0.37 eV, or 14 to 27% of the species' change to the vacuum level. A line also depends on its structure: bonds 0.02 Å shorter moved one molecule's Hf 4f by 0.22 eV.", "substrate": {"about": "Its own lines are of a hole in a supercell of 64 atoms of the bulk crystal, at the slab's calculated lattice. The scales' crystals have lattices of their own, so even a pure metal's line can differ a little from the one that sets its scale.", "binding_energy_eV": {"W 4f7/2": {"r²SCAN": 31.39, "RPBE": 31.39, "PBEsol": 31.39}}, "clean_face's_work_function_eV": {"r²SCAN": 4.92, "RPBE": 4.68, "PBEsol": 4.92}, "work_function_with_the_species_in_r²SCAN_eV": 4.13}, "lines": [{"line": "S 2p3/2", "atom": "S1", "which_is": "S in CH3O2S, bonded to 2 O and C, and to W of the surface", "atoms_like_it_with_itself": 1, "bond_lengths_ang": {"O": [1.54, 1.54], "C": [1.78], "surface W": [2.4]}, "height_over_the_clean_face's_outermost_heavy_atom_ang": 2.1, "binding_energy_eV": {"r²SCAN": 166.45, "RPBE": 166.33, "PBEsol": 166.3}, "shifts": [{"from": "free MeSO3H's S bonded to 3 O and C", "eV": {"r²SCAN": -3.5, "RPBE": -3.51, "PBEsol": -3.34}, "initial-state_part_in_r²SCAN_eV": -0.11, "final-state_part_in_r²SCAN_eV": -3.39}], "in_r²SCAN": {"bader_charge_without_and_with_the_hole_e": [1.66, 0.98], "species'_gain_of_bader_electrons_with_the_hole": 0.79, "correction_for_the_hole's_images_already_included_eV": 0.0}}, {"line": "O 1s", "atom": "O2", "which_is": "O in OH, bonded to H, and to 2 W of the surface", "atoms_like_it_with_itself": 1, "bond_lengths_ang": {"H": [0.97], "surface W": [2.14, 2.16]}, "height_over_the_clean_face's_outermost_heavy_atom_ang": 1.7, "binding_energy_eV": {"r²SCAN": 531.52, "RPBE": 531.53, "PBEsol": 531.65}, "shifts": [{"from": "free MeSO3H's O bonded to H and S", "eV": {"r²SCAN": -3.87, "RPBE": -3.9, "PBEsol": -3.69}, "initial-state_part_in_r²SCAN_eV": -0.14, "final-state_part_in_r²SCAN_eV": -3.73}], "in_r²SCAN": {"bader_charge_without_and_with_the_hole_e": [-1.27, -0.89], "species'_gain_of_bader_electrons_with_the_hole": 0.54, "correction_for_the_hole's_images_already_included_eV": 0.0}}, {"line": "C 1s", "atom": "C3", "which_is": "C in CH3O2S, bonded to 3 H and S", "atoms_like_it_with_itself": 1, "bond_lengths_ang": {"H": [1.09, 1.09, 1.09], "S": [1.78]}, "height_over_the_clean_face's_outermost_heavy_atom_ang": 3.7, "binding_energy_eV": {"r²SCAN": 285.17, "RPBE": 285.18, "PBEsol": 285.16}, "shifts": [{"from": "free MeSO3H's C bonded to 3 H and S", "eV": {"r²SCAN": -2.04, "RPBE": -2.15, "PBEsol": -2.03}, "initial-state_part_in_r²SCAN_eV": 0.47, "final-state_part_in_r²SCAN_eV": -2.51}], "in_r²SCAN": {"bader_charge_without_and_with_the_hole_e": [-0.2, -1.16], "species'_gain_of_bader_electrons_with_the_hole": 0.66, "correction_for_the_hole's_images_already_included_eV": -0.06}}, {"line": "O 1s", "atom": "O4", "which_is": "O in CH3O2S, bonded to S, and to W of the surface", "atoms_like_it_with_itself": 2, "bond_lengths_ang": {"S": [1.54], "surface W": [2.15]}, "height_over_the_clean_face's_outermost_heavy_atom_ang": 2.2, "binding_energy_eV": {"r²SCAN": 531.37, "RPBE": 531.37, "PBEsol": 531.51}, "shifts": [{"from": "free MeSO3H's O bonded to S", "eV": {"r²SCAN": -2.15, "RPBE": -2.27, "PBEsol": -2.09}, "initial-state_part_in_r²SCAN_eV": 1.39, "final-state_part_in_r²SCAN_eV": -3.54}], "in_r²SCAN": {"bader_charge_without_and_with_the_hole_e": [-1.28, -0.8], "species'_gain_of_bader_electrons_with_the_hole": 0.65, "correction_for_the_hole's_images_already_included_eV": -0.01}}, {"line": "W 4f7/2", "atom": "W5", "which_is": "surface W bonded to 10 W, and to O of the species", "atoms_like_it_with_itself": 4, "bond_lengths_ang": {"W": "2.70 to 3.21", "species O": [2.16]}, "height_over_the_clean_face's_outermost_heavy_atom_ang": 0.1, "binding_energy_eV": {"r²SCAN": 31.38, "RPBE": 31.38, "PBEsol": 31.39}, "shifts": [{"from": "the substrate's own line", "eV": {"r²SCAN": -0.01, "RPBE": -0.01, "PBEsol": 0.0}, "initial-state_part_in_r²SCAN_eV": 0.15, "final-state_part_in_r²SCAN_eV": -0.16}], "in_r²SCAN": {"bader_charge_without_and_with_the_hole_e": [0.25, -0.3], "range_of_the_like_atoms'_initial-state_shifts_from_this_one_eV": [-0.02, 0.08], "correction_for_the_hole's_images_already_included_eV": 0.0}}, {"line": "W 4f7/2", "atom": "W6", "which_is": "surface W bonded to 10 W, and to S of the species", "atoms_like_it_with_itself": 1, "bond_lengths_ang": {"W": "2.64 to 3.24", "species S": [2.4]}, "height_over_the_clean_face's_outermost_heavy_atom_ang": 0.0, "binding_energy_eV": {"r²SCAN": 30.89, "RPBE": 30.93, "PBEsol": 30.95}, "shifts": [{"from": "the substrate's own line", "eV": {"r²SCAN": -0.5, "RPBE": -0.46, "PBEsol": -0.44}, "initial-state_part_in_r²SCAN_eV": -0.39, "final-state_part_in_r²SCAN_eV": -0.11}], "in_r²SCAN": {"bader_charge_without_and_with_the_hole_e": [0.12, -0.47], "correction_for_the_hole's_images_already_included_eV": 0.0}}], "agreement_of_the_functionals": {"shifts_whose_sign_they_agree_on": 5, "shifts_whose_sign_they_disagree_on": 0, "other_shifts_within_0.1_eV_of_zero_in_one_or_more": 1, "their_mean_span": "0.13 eV, or 6% of the shifts' mean size"}, "clean_face's_top_atoms'_binding_energies_in_r²SCAN_eV": ["W bonded to 10 W, 0.0 Å deep: 31.16", "W bonded to 14 W, 2.2 Å deep: 31.40"], "structure": {"about": "In Å, with z along the outward normal. The atoms with lines are numbered, and the rest of the species and the slab's nearest atoms follow.", "cell_ang": [[10.951, 0.0, 0.0], [-3.65, 10.325, 0.0], [0.0, 0.0, 22.0]], "atoms": ["S1 0.00 0.00 0.00", "O2 -0.33 3.20 -0.39", "C3 -0.64 0.45 1.61", "O4 0.01 -1.53 0.09", "W5 -1.76 3.24 -2.02", "W6 -0.90 0.61 -2.14", "O 1.44 0.53 0.09", "H -0.64 1.53 1.65", "H 0.02 0.01 2.35", "H -1.65 0.04 1.67", "H -0.38 4.01 0.13", "W 1.00 3.23 -2.06", "W 1.92 0.64 -2.00", "W 0.09 -2.00 -2.01", "W -1.75 -0.68 -4.28", "W 0.09 1.94 -4.26", "W -3.59 0.64 -2.11", "W -2.65 5.79 -2.12", "W -4.46 3.21 -2.11", "W -0.83 4.50 -4.27", "W -2.66 1.92 -4.27", "W 0.09 5.86 -2.15", "W 0.98 -0.65 -4.26", "W -2.70 -1.96 -2.14", "W -3.57 4.49 -4.27"]}, "run_times": ["the ground state of a slab in VASP, in PBEsol and then RPBE and then r²SCAN (73 atoms): 6,753 s on 16 vCPUs (AMD EPYC).", "a core hole of a slab in VASP, in PBEsol and then RPBE and then r²SCAN, 6 runs (73 atoms): 3,976 to 8,954 s each on 16 vCPUs (AMD EPYC, Intel Xeon)."]}